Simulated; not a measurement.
{"formula": "Ba2TmMoO6", "space_group": "I4/mmm", "property": "relaxed structure and formation energy", "method": {"name": "r²SCAN+U (U = 2.7 eV on Mo)", "program": "our DFT code", "known_error": "On oxides and halides with a U in our tests, it missed measured formation enthalpies by 0.03 eV per atom and volumes by 1% on average. Its competing phases and elements may have used any of our builds. Put on one zero, their energies agreed within 0.13 meV per atom in nine of ten, but about one magnetic run in fifty ended in another state."}, "notes": ["A learned potential took the relaxation's first steps, and DFT finished it. No distortion of lower symmetry was looked for, except any that an order of spins or orbitals brings, so the crystal may be unstable against one.", "The hull is built from a list of measured and predicted phases of these elements, in the same method. Most of those were relaxed by a learned potential and then loosely by DFT, which in a few left the potential's cell as it was.", "The energies of the metals with a U, and of O₂, F₂ and Cl₂, each have a shift that is fitted to measured formation enthalpies.", "A label such as O1 counts that element's sites, in the structure's order.", "The formation energy is relative to bcc Ba, hcp Tm (taken without spin, though weak 5d moments would lower that metal by about 25 meV per atom in r²SCAN with 4f frozen), Mo's fitted energy and O₂'s fitted energy.", "Tm is calculated as trivalent, with its 4f electrons held in the core, so their moment and levels are left out. Its PAW file is pslibrary's, regenerated with an added f projector that was set by agreement with VASP.", "Holding 4f in the core leaves false steps in formation energy from one lanthanide to the next. In our tests against measurement, and relative to La₂O₃, the sesquioxides in plain r²SCAN are bound too weakly by 0.4 eV for each Pr, 0.25 for Nd and 0.1 for Sm, and too strongly by up to 0.1 for Tb to Er and 0.2 for Tm. Gd's and Lu's, with 4f in the valence, are 0.15 and 0.2 too weak on that scale. The steps are smaller in alloys. The energy above the hull mostly cancels these steps. A frozen 4f shell overstates the lanthanides' contraction. In our r²SCAN tests against measured cells, insulators' volumes were typically 2% too large with Pr or Nd and 1 to 2% too small with Dy to Tm, against 0.5% too large with Y, La or Lu. Tm's empty 4f level may really lie below the conduction band, and narrow the gap.", "Its gap is called direct or indirect in the zone of the magnetic cell, which is twice as large as the crystal's primitive cell and folds its bands.", "The gap in r²SCAN+U may be too narrow, but a U on Mo or W can also open a gap in a crystal that is really a metal.", "r²SCAN+U can choose the wrong magnetic order, or give one to a crystal that really has none.", "A U can give moments to a compound with one d electron that really has none, as it does the metal SrVO₃, and VO₂, whose ions really pair."], "caution": "Some of these results are doubtful; see the notes after them.", "values": {"formation_energy_eV_per_atom": -3.14, "energy_above_hull_meV_per_atom": 0, "band_gap_eV": 0.84, "gap_is_direct": true, "least_direct_gap_eV": 0.84, "density_g_per_cm3": 7.24, "volume_Å3_per_atom": 14.57, "magnetic_order_without_4f_moments": "antiferromagnetic", "kind_of_order_is_decided_in_this_method": true, "net_moment_without_4f_moments_μB_per_formula_unit": 0.0, "dimensions_of_bonding": 3, "is_polar": false, "nearest_neighbours_Å": {"Mo–O": 1.91, "Tm–O": 2.19, "Ba–O": 2.94}, "neighbours": {"Ba": "12 O (8 at 2.94 and 4 at 2.98 Å) [BaO₁₂ cuboctahedron]", "Tm": "6 O (4 at 2.19 and 2 at 2.21 Å) [TmO₆ octahedron]", "Mo": "6 O (2 at 1.91 and 4 at 2.02 Å) [MoO₆ octahedron]", "O1": "1 Mo at 1.91 Å, 1 Tm at 2.21 Å and 4 Ba at 2.98 Å", "O2": "1 Mo at 2.02 Å, 1 Tm at 2.19 Å and 4 Ba at 2.94 Å"}, "shortest_distances_of_other_pairs_Å": {"Ba–Tm": 3.62, "Ba–Mo": 3.62}, "lowest_mixture_of_other_formulas": [{"formula": "Ba3Tm2MoO9", "space_group": "P-3m1", "share_of_atoms": 0.75, "formation_energy_eV_per_atom": -3.266, "structure_is_by_analogy": true}, {"formula": "BaMoO3", "space_group": "P4/mmm", "share_of_atoms": 0.25, "formation_energy_eV_per_atom": -2.641, "structure_is_by_analogy": true}], "energy_above_that_mixture_meV_per_atom": -29}, "structure": {"cell": {"a": 5.948, "c": 8.237}, "sites": [["Ba", "4d", 0, 0.5, 0.25], ["Tm", "2a", 0, 0, 0], ["Mo", "2b", 0, 0, 0.5], ["O", "4e", 0, 0, 0.2681], ["O", "8h", 0.2603, 0.2603, 0]], "relaxed_in": "r²SCAN+U (U = 2.7 eV on Mo)", "before_relaxation": {"source": "a calculated one from the Alexandria database", "space_group": "C2/m", "cell": {"a": 8.358, "b": 8.518, "c": 5.942, "beta": 134.37}, "sites": [["Ba", "4g", 0, 0.2502, 0], ["Tm", "2c", 0, 0, 0.5], ["Mo", "2d", 0, 0.5, 0.5], ["O", "4h", 0, 0.2596, 0.5], ["O", "4i", 0.2545, 0, 0.4769], ["O", "4i", 0.2694, 0, 0.0204]]}}, "notes_on_the_results": {"notes": ["The crystal's relaxation began in space group C2/m with 10 atoms in the primitive cell, and ended within 0.03 Å of the higher symmetry of space group I4/mmm.", "Through its 12 O, Ba shares faces with 6 Ba, 4 Tm and 4 Mo, and corners with 12 Ba. Through its 6 O, Tm shares faces with 8 Ba, and corners with 6 Mo. Through its 6 O, Mo shares faces with 8 Ba, and corners with 6 Tm.", "Another structure of this formula, one built by analogy with a form of Ba₂GdMoO₆, in space group C2/m, lies 1 meV per atom above the crystal, which counts as a tie, and has nearly the same volume.", "Occupations of the d shells' natural orbitals, out of 1 for each spin, with U = 2.7 eV on Mo: Mo, majority 0.97, 0.41, 0.38, 0.33 × 2 and minority 0.38 × 2, 0.29 × 2, 0.24.", "The electrons with a U may settle in several states, and this is the lowest that a search found in this cell."]}, "run_times": {"relaxation_and_ground_state": ["The learned potential PET-OMat, first guess at the structure, which DFT may not use (10 atoms): 7 s on 4 vCPUs (AMD EPYC).", "Our DFT code, r²SCAN+U single point, 7 runs: from 21 s (10 atoms, 5×5×5 k-mesh, light settings) to 39 s (10 atoms, 4×4×4 k-mesh, spin-polarised) on 4 vCPUs (Intel Xeon), summing to 3.2 min.", "Our DFT code, r²SCAN+U single point, 7 runs (spin-polarised): from 15 s (20 atoms, 64 k-points, light settings) to 58 s (40 atoms, 32 k-points, light settings) on 16 vCPUs (Intel Xeon), summing to 3.3 min.", "Our DFT code, r²SCAN+U search for the lowest filling of the orbitals, 2 runs (spin-polarised, light settings): 21 s (20 atoms, 8 k-points) and 2.4 min (10 atoms, 16 k-points) on 4 vCPUs (Intel Xeon).", "Our DFT code, r²SCAN+U relaxation, 4 runs (spin-polarised): from 23 s (10 atoms, 300 k-points, 2 steps) to 88 s (20 atoms, 72 k-points, 8 steps) on 16 vCPUs (Intel Xeon), summing to 3.2 min.", "Our DFT code, r²SCAN+U single point with band energies, 2 runs (20 atoms, 150 k-points, spin-polarised): 64 s (bands at 5 k-points) and 72 s (bands at 160 k-points) on 16 vCPUs (Intel Xeon).", "Together these used 2.7 vCPU-hours."]}}